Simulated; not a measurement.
{"formula": "Sc3MgCo2", "space_group": "P4/mmm", "property": "Bader charges", "method": {"name": "r²SCAN, with Bader's analysis of the density", "program": "our DFT code", "known_error": "In our tests on over 100 crystals, our DFT code's and VASP's mean charges of an element differed by 0.01 e in the median, and by about 0.3 e at most, in perchlorates, where our DFT code's match a calculation with all the electrons."}, "notes": ["Sites are numbered by element in the order of the structure's list, and are given only where an element's atoms differ by 0.05 e or more.", "A Bader charge is not an oxidation state: in a salt it's usually smaller, and in an alloy it also counts how the atoms share the space.", "Our own script averages the atoms' charges, and gives any maximum of the density on a bond between two like atoms of a non-metal or metalloid to those atoms.", "Electrons between the atoms, as in an electride, count as an atom's unless the density has a maximum there.", "The remaining notes are on the crystal's structure and ground state.", "r²SCAN can give a metal moments that are too large, or that the real one lacks, and can choose the wrong order."], "structure": {"cell": {"a": 3.174, "c": 10.942}, "sites": [["Sc", "1a", 0, 0, 0], ["Sc", "2g", 0, 0, 0.2819], ["Mg", "1d", 0.5, 0.5, 0.5], ["Co", "2h", 0.5, 0.5, 0.1486]], "relaxed_in": "r²SCAN", "starting_structure": "a calculated one, made by putting other elements into a structure from the Materials Project or the Crystallography Open Database and relaxing it with the learned potential PET-OMat"}, "values": {"mean_charges_e": {"Sc": 1.32, "Mg": -0.01, "Co": -1.98}, "charges_of_unlike_sites_e": {"Sc1": 1.45, "Sc2": 1.26}, "mean_basin_volumes_Å3": {"Sc": 12.7, "Mg": 22.1, "Co": 25.1}}, "ground_state": {"method": "r²SCAN", "program": "our DFT code", "energy_above_hull_meV_per_atom": 0, "magnetic_order": "ferromagnetic"}, "run_times": {"this_property": ["Our DFT code, r²SCAN single point with Bader charges (6 atoms, 968 k-points, spin-polarised): 66 s on 4 vCPUs (AMD EPYC)."]}}